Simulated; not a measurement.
{"formula": "Tl2AlF5", "space_group": "Cmcm", "property": "effective masses", "method": {"name": "r²SCAN without spin–orbit coupling or phonons, as the bare bands' conductivity masses, averaged over each edge's carriers at 300 K", "program": "The DFT code and BoltzTraP2 26.3.1", "known_error": "In our tests against HSE06 with spin–orbit coupling, r²SCAN's mean masses were 8% off for the electrons of 12 semiconductors and 13% off for the holes of nine, which were mostly too light."}, "notes": ["A carrier's mass is the harmonic mean over directions.", "The distance to the next band is the least at one k-point, among the states within 0.1 eV of the edge.", "Spin–orbit coupling on its heavy atoms can change the masses markedly.", "The calculated cell is nearly 2 copies of a smaller one. That folds the bands, so the next band can be the same one, brought from another wavevector.", "The remaining notes are on the crystal's structure and ground state.", "Without spin–orbit coupling, the gap in r²SCAN of a halide of Tl or Pb is typically about 10% too narrow.", "With spin–orbit coupling a gap in r²SCAN is usually too narrow, so it needn't be nearer the real one than the gap without."], "caution": "The crystal's structure or ground state is in some doubt; see the notes after the results.", "values": {"electron_mass_mₑ": 0.75, "electron_masses_by_direction_mₑ": {"along b": 0.65, "along a": 0.65, "along c": 1.1}, "electron_density_of_states_mass_mₑ": 0.76, "effective_density_of_conduction_states_at_300_K_per_cm3": 1.7e+19, "distance_to_the_next_conduction_band_eV": 0.93, "hole_mass_mₑ": 1.1, "hole_masses_by_direction_mₑ": {"along c": 0.5, "along b": 2.5, "along a": 2.5}, "hole_density_of_states_mass_mₑ": 1.4, "effective_density_of_valence_states_at_300_K_per_cm3": 4e+19, "distance_to_the_next_valence_band_eV": 0.18}, "structure": {"cell": {"a": 8.831, "b": 8.831, "c": 7.456}, "sites": [["Tl", "8g", 0.2494, 0.252, 0.25], ["Al", "4a", 0, 0, 0], ["F", "4c", 0, 0.0042, 0.25], ["F", "8e", 0.203, 0, 0], ["F", "8f", 0, 0.203, 0.5048]], "relaxed_in": "r²SCAN", "starting_structure": "a measured one from the Crystallography Open Database"}, "ground_state": {"method": "r²SCAN", "program": "dft", "energy_above_hull_meV_per_atom": 12, "magnetic_order": "none"}, "notes_on_the_results": {"notes": ["The remaining notes are on the crystal's structure and ground state.", "The crystal's relaxation moved far from the starting structure.", "Its volume ends 6% smaller and its cell's b ends 12% shorter than in the measured structure from which it began, which is beyond the usual error.", "The crystal's structure is within 0.1 Å of space group P4/mmm."]}, "run_times": {"this_property": ["r²SCAN single point with band energies (16 atoms, 32 k-points, bands at 42 k-points): 15 s on 4 vCPUs (AMD EPYC).", "r²SCAN single point with band energies, 4 runs (16 atoms, 32 k-points): from 14 s to 16 s (both of those: bands at 320 k-points) on 16 vCPUs (AMD EPYC), summing to 61 s.", "BoltzTraP2, band interpolation and Boltzmann transport (16 atoms, 5 bands, 433 irreducible k-points): 5 s on 4 vCPUs (AMD EPYC).", "Together these used 18 vCPU-minutes."]}}